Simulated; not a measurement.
{"formula": "Er2Ge2O7", "space_group": "P4_12_12", "property": "point defect", "of": {"defect": "interstitial O"}, "method": {"name": "r²SCAN supercell at one k-point, searched from several starting structures in PBEsol, relaxed in VASP, given its energies by single points in our DFT code, corrected for its size, and set against HSE06's band edges", "program": "VASP 6.6.1 for the supercells' structures, with our DFT code for their energies, our DFT code for the band edges and the permittivity, and pydefect 0.10.1 for the correction", "known_error": "This sort of defect wasn't checked systematically, but donors' levels deeper than 0.1 eV were 0.4 eV from measured ones on average, and anion vacancies' 0.6 eV; formation energies were 0.5 eV off for Schottky and Frenkel pairs, nearly all in halides, and a like calculation of neutral oxygen vacancies was 0.8 eV off. All those tests but the oxygen vacancies' had VASP's energies for the supercells, and not our DFT code's. The cells weren't relaxed again in our DFT code, which would usually change the energies only slightly. A capture's relaxation and emission peak are more sensitive to that."}, "notes": ["Charges from +2 to −2 were calculated, in a supercell of 88 atoms whose images lie 9.6 Å apart. There, at one mean-value k-point, away from Γ, VASP relaxed 16 defect structures with PBEsol, and then, with r²SCAN, the best at each charge that the defect held. A relaxation stops, often at its first step in the second functional, once it is predicted to gain under 4 meV more in the first or 8 meV in the second, and that gain is counted. One that runs out of steps may have up to 50 meV left. The size correction (after Kumagai and Oba) uses a static permittivity of 10.1 to 11.7 by axis.", "Aligned by the mean electrostatic potential, HSE06's valence-band top lies 0.79 eV below r²SCAN's, and its conduction-band bottom 0.34 eV above r²SCAN's, whose gap is 4.65 eV with the supercell's settings. The 4f electrons of Er are held in the core, so any band edge, level or trapping that they would bring is left out. Unless it is said below, a deep level stays put while those edges move, so its depth changes by that edge's shift.", "The remaining notes are on the crystal's structure and ground state.", "A real form can lie above another if it is made at high pressure or temperature. DFT can also misrank two forms, as r²SCAN puts rutile above anatase, and hcp Co above bcc.", "Er is calculated as trivalent, with its 4f electrons held in the core, so their moment and levels are left out. Its PAW file is pslibrary's, regenerated with an added f projector that was set by agreement with VASP.", "The gap in r²SCAN is usually too narrow, but the 4f levels that are left out, above all Pr's and Tb's, can really lie inside a wide gap, and make the real one narrower still."], "values": {"host_band_gap_eV": 5.77, "stable_charges": [2, 1, 0, -2], "further_charges_may_be_stable": true, "transition_levels": [{"charges": "+2/+1", "above_valence_band_eV": 0.53, "below_conduction_band_eV": 5.24}, {"charges": "+1/0", "above_valence_band_eV": 1.11, "below_conduction_band_eV": 4.66}, {"charges": "0/-2", "above_valence_band_eV": 2.75, "below_conduction_band_eV": 3.02}], "formation_energy_with_fermi_level_at_valence_band_top_eV": {"+2": 1.09, "+1": 1.61, "0": 2.72, "-1": 5.48, "-2": 8.23}, "formation_energy_with_fermi_level_in_mid_gap_eV": 2.46, "growth_for_these_energies": {"favours_the_defect": "most", "chemical_potentials_from_elements_at_0_K_eV": {"O": -1.1}, "in_equilibrium_with": ["O₂ gas at 1000 K and 1 bar"]}, "opposite_growth": {"chemical_potentials_from_elements_at_0_K_eV": {"O": -2.95}, "in_equilibrium_with": ["elemental Ge", "solid Er₂GeO₅ (structure by analogy)"], "adds_to_formation_energy_eV": 1.85}, "unpaired_electrons": {"+2": 0, "+1": 1, "0": 0, "-2": 0}, "capture_of_a_carrier": {"charge_before": 0, "captures": "electron", "zero_phonon_line_eV": 3.01, "relaxation_energy_eV": null, "mean_phonon_energy_meV": null, "huang_rhys_factor": null, "classical_barrier_to_nonradiative_capture_eV": null, "emission_peak_if_radiative_eV": null, "emission_width_at_300_K_eV": null}}, "structure": {"cell": {"a": 6.754, "c": 12.304}, "sites": [["Er", "8b", 0.1265, 0.3546, 0.1145], ["Ge", "8b", 0.1005, 0.151, 0.6315], ["O", "4a", 0.8041, 0.8041, 0], ["O", "8b", 0.0342, 0.0778, 0.872], ["O", "8b", 0.0645, 0.6623, 0.179], ["O", "8b", 0.1432, 0.3192, 0.2942]], "relaxed_in": "r²SCAN", "starting_structure": "a measured one from the Crystallography Open Database"}, "ground_state": {"method": "r²SCAN", "program": "our DFT code", "energy_above_hull_meV_per_atom": 16, "magnetic_order_without_4f_moments": "none"}, "notes_on_the_results": {"notes": ["The formation energies and levels are from single points in our DFT code with r²SCAN, at the same k-point, on the structures that VASP relaxed: the perfect cell's and the defect's at charges of +2, +1, 0, −1 and −2. The elements' energies are our DFT code's too, as the chemical potentials are. The structures, the spins, the orbitals that decide which states count and the relaxation that follows a capture are VASP's. So are r²SCAN's own gap and band edges above, and the energy by which the perfect crystal traps a carrier, which therefore compares only roughly with the energies here. Our DFT code holds the 4f electrons of Er in the core too, with an f projector that was set by agreement with VASP.", "The level (0/−2) takes more than one electron at once, but there the charge −1 lies 0.01 eV higher, so near that a negative U isn't shown.", "At a charge of −2, it has 2 Ge at 1.86 to 1.92 Å and 1 Er at 2.51 Å, and one O atom has moved 1.2 Å away from it. At a charge of 0, it has 1 O at 1.57 Å and 1 Ge at 1.91 Å, and one O atom has moved 0.7 Å away from it. At a charge of +1, with one unpaired electron and 79% of the atoms' spin on three O, it has 1 O at 1.46 Å. At a charge of +2, it has 1 O at 1.41 Å.", "From its element at 0 K, whatever else that would form, it costs 1.10 eV less.", "At a charge of 0 the defect can capture an electron from the conduction-band bottom, which frees 3.01 eV. The energy that the atoms then give to phonons is uncertain, since before they move the captured carrier may lie partly in a band, so it isn't given, and nor is what follows from it. Any error in HSE06's gap passes into these energies. This capture is at the level (0/−1), 2.76 eV above the valence-band top and 3.01 eV below the conduction-band bottom. That isn't among the levels above, since the state at a charge of −1 misses being stable by 0.01 eV where it comes nearest. In that state, with one unpaired electron and 85% of the atoms' spin on two O, it has 2 Ge at 1.88 to 1.98 Å, 1 O at 2.13 Å and 1 Er at 2.65 Å, and one O atom has moved 1.1 Å away from it. The electron is taken from its band's edge, though by this method it first traps itself in this crystal, by perhaps 0.24 eV, which would lower the zero-phonon line by as much.", "O₂ is taken as no richer than at 1000 K and 1 bar, and all else is at 0 K. With the Fermi level less than 1.66 eV below the conduction-band bottom its energy is below zero, so it would form until it had pushed the Fermi level back.", "The level (+2/+1) lies inside r²SCAN's own valence band, and would leave the gap if it moved with that edge to HSE06's. By this method, the last hole at a charge of +2 and +1 is bound hardly more deeply, if at all, than one that traps itself in the perfect crystal, which gains 0.91 eV with its self-interaction avoided. So it may belong or pass to the host, and those charges may not be stable. Each charge's spin was chosen at a k-point that splits degenerate levels, and in PBEsol unless another came close there, so a higher one may be the true one. Only its likeliest places were calculated, so a lower one may have been missed. Only the nearest neighbours are listed, so longer bonds may be left out. HSE06 often makes so wide a gap too narrow, by a few tenths of an eV or, in the widest, by over 2 eV, so levels may lie further from one edge or both than is given, and one just inside the true gap may be missed. The edges' error also passes into the formation energies of charged states, and of those with a shallow or localised carrier.", "The remaining notes are on the crystal's structure and ground state.", "The crystal lies 16 meV per atom above another structure of this formula, one built by analogy with a form of Ho₂Ge₂O₇, in space group Fd-3m."]}, "run_times": {"this_property": ["Our DFT code, r²SCAN single point (44 atoms, 16 k-points): 27 s on 4 vCPUs (Intel Xeon).", "Our DFT code, HSE06 single point (44 atoms, 8 k-points): 1.7 min on 16 vCPUs (Intel Xeon).", "Our DFT code, r²SCAN single point with band energies (44 atoms, 75 k-points, bands at 4 k-points): 20 s on 16 vCPUs (Intel Xeon).", "Our DFT code, r²SCAN DFPT Γ-point phonons, permittivity and Born charges with their ground state (44 atoms, 16 k-points, 72-point k-mesh for the field's response in a reduced basis): 38 min on 16 vCPUs (Intel Xeon).", "pydefect, finite-size charge corrections, 19 runs: 2 to 4 s each on 4 vCPUs, summing to 49 s.", "Our DFT code, r²SCAN single point, 6 runs (1 k-point): from 11 s (88 atoms) to 60 s (89 atoms, spin-polarised, charged cell) on 16 vCPUs (Intel Xeon), summing to 3.0 min.", "Its runs, timed or not, include those on the perfect crystal, and any on an element, but not those behind its hull of competing phases."]}}